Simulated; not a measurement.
{"formula": "Ba2B10O17", "space_group": "P-1", "property": "infrared spectrum", "method": {"name": "r²SCAN, from the harmonic vibrations at Γ and the Born charges", "program": "dft", "known_error": "In our tests of r²SCAN on 200 measured infrared and Raman lines of 41 crystals, half of the frequencies were within 1.6% and nine in ten within 7%, soft ones worst, but no intensity was compared with a measurement."}, "notes": ["By symmetry, the optical modes are 87Ag, seen in Raman spectra alone; and 84Au, seen in infrared spectra alone.", "Only a few kinds of bond are examined in naming a mode's motion, so it may also stretch others.", "The lines are at their harmonic, transverse frequencies. Stability away from Γ wasn't calculated. Intensities are areas, averaged over directions and for a mole of the formula as it's written. A relative one has the largest as 100, and is null where symmetry forbids the line. Only the main shares of the kinetic energy are given.", "The remaining notes are on the crystal's structure and ground state.", "The gap in r²SCAN is typically 20 to 30% too narrow, by our tests."], "caution": "Some of these results are doubtful; see the notes after them.", "structure": {"cell": {"a": 6.732, "b": 9.926, "c": 10.116, "alpha": 76.09, "beta": 82.74, "gamma": 72.88}, "sites": [["Ba", "2i", 0.2279, 0.4775, 0.2097], ["Ba", "2i", 0.2477, 0.0219, 0.278], ["B", "2i", 0.0142, 0.7686, 0.4742], ["B", "2i", 0.1356, 0.2497, 0.9798], ["B", "2i", 0.2164, 0.7069, 0.8839], ["B", "2i", 0.2365, 0.5045, 0.5308], ["B", "2i", 0.247, 0.1071, 0.6979], ["B", "2i", 0.2698, 0.9905, 0.9532], ["B", "2i", 0.2727, 0.7991, 0.6299], ["B", "2i", 0.3008, 0.3894, 0.7828], ["B", "2i", 0.3577, 0.2436, 0.4765], ["B", "2i", 0.5038, 0.729, 0.0108], ["O", "2i", 0.0509, 0.1337, 0.6602], ["O", "2i", 0.0706, 0.6654, 0.9774], ["O", "2i", 0.1343, 0.0976, 0.0087], ["O", "2i", 0.121, 0.6242, 0.4482], ["O", "2i", 0.1603, 0.3117, 0.8327], ["O", "2i", 0.1564, 0.7767, 0.7538], ["O", "2i", 0.1668, 0.2311, 0.4301], ["O", "2i", 0.1674, 0.8293, 0.5153], ["O", "2i", 0.2491, 0.498, 0.6675], ["O", "2i", 0.2949, 0.2629, 0.0552], ["O", "2i", 0.3216, 0.0087, 0.8155], ["O", "2i", 0.3642, 0.8659, 0.0396], ["O", "2i", 0.3462, 0.3953, 0.4693], ["O", "2i", 0.3976, 0.1577, 0.6145], ["O", "2i", 0.4157, 0.6702, 0.9194], ["O", "2i", 0.4742, 0.8022, 0.6258], ["O", "2i", 0.469, 0.374, 0.8519]], "relaxed_in": "r²SCAN", "starting_structure": "a measured one from the Crystallography Open Database"}, "values": {"infrared_active_lines": 84, "strongest_line_cm-1": 1375, "its_intensity_km_per_mol": 2916, "total_intensity_km_per_mol": 27597, "highest_polar_longitudinal_frequency_cm-1": 1493, "lines": [{"frequency_cm-1": 40, "symmetry": "Ag", "relative_intensity": null, "raman_active": true, "kinetic_energy": "O 49%, Ba 42%"}, {"frequency_cm-1": 56, "symmetry": "Ag", "relative_intensity": null, "raman_active": true, "kinetic_energy": "Ba 71%, O 22%"}, {"frequency_cm-1": 64, "symmetry": "Au", "relative_intensity": 0, "raman_active": false, "kinetic_energy": "Ba 47%, O 43%"}, {"frequency_cm-1": 72, "symmetry": "Au", "relative_intensity": 0, "raman_active": false, "kinetic_energy": "Ba 56%, O 33%"}, {"frequency_cm-1": 75, "symmetry": "Ag", "relative_intensity": null, "raman_active": true, "kinetic_energy": "Ba 90%"}, {"frequency_cm-1": 79, "symmetry": "Au", "relative_intensity": 3, "raman_active": false, "kinetic_energy": "Ba 59%, O 33%"}, {"frequency_cm-1": 81, "symmetry": "Ag", "relative_intensity": null, "raman_active": true, "kinetic_energy": "Ba 67%, O 26%"}, {"frequency_cm-1": 89, "symmetry": "Ag", "relative_intensity": null, "raman_active": true, "kinetic_energy": "Ba 85%"}, {"frequency_cm-1": 91, "symmetry": "Au", "relative_intensity": 1, "raman_active": false, "kinetic_energy": "Ba 59%, O 33%"}, {"frequency_cm-1": 97, "symmetry": "Ag", "relative_intensity": null, "raman_active": true, "kinetic_energy": "Ba 60%, O 32%"}, {"frequency_cm-1": 99, "symmetry": "Au", "relative_intensity": 2, "raman_active": false, "kinetic_energy": "Ba 57%, O 35%"}, {"frequency_cm-1": 105, "symmetry": "Ag", "relative_intensity": null, "raman_active": true, "kinetic_energy": "Ba 46%, O 42%"}, {"frequency_cm-1": 115, "symmetry": "Ag", "relative_intensity": null, "raman_active": true, "kinetic_energy": "O 52%, Ba 35%"}, {"frequency_cm-1": 118, "symmetry": "Ag", "relative_intensity": null, "raman_active": true, "kinetic_energy": "O 59%, Ba 28%"}, {"frequency_cm-1": 119, "symmetry": "Au", "relative_intensity": 5, "raman_active": false, "kinetic_energy": "Ba 56%, O 34%"}, {"frequency_cm-1": 128, "symmetry": "Au", "relative_intensity": 3, "raman_active": false, "kinetic_energy": "O 47%, Ba 43%"}, {"frequency_cm-1": 129, "symmetry": "Ag", "relative_intensity": null, "raman_active": true, "kinetic_energy": "O 73%"}, {"frequency_cm-1": 136, "symmetry": "Ag", "relative_intensity": null, "raman_active": true, "kinetic_energy": "O 75%, B 17%"}, {"frequency_cm-1": 138, "symmetry": "Au", "relative_intensity": 1, "raman_active": false, "kinetic_energy": "O 46%, Ba 44%"}, {"frequency_cm-1": 145, "symmetry": "Au", "relative_intensity": 0, "raman_active": false, "kinetic_energy": "O 74%"}, {"frequency_cm-1": 146, "symmetry": "Ag", "relative_intensity": null, "raman_active": true, "kinetic_energy": "O 81%, B 18%"}, {"frequency_cm-1": 154, "symmetry": "Ag", "relative_intensity": null, "raman_active": true, "kinetic_energy": "O 74%"}, {"frequency_cm-1": 154, "symmetry": "Au", "relative_intensity": 2, "raman_active": false, "kinetic_energy": "O 71%, Ba 19%"}, {"frequency_cm-1": 160, "symmetry": "Ag", "relative_intensity": null, "raman_active": true, "kinetic_energy": "O 74%, B 15%"}, {"frequency_cm-1": 166, "symmetry": "Au", "relative_intensity": 0, "raman_active": false, "kinetic_energy": "O 79%"}, {"frequency_cm-1": 169, "symmetry": "Ag", "relative_intensity": null, "raman_active": true, "kinetic_energy": "O 81%"}, {"frequency_cm-1": 177, "symmetry": "Au", "relative_intensity": 0, "raman_active": false, "kinetic_energy": "O 88%"}, {"frequency_cm-1": 179, "symmetry": "Ag", "relative_intensity": null, "raman_active": true, "kinetic_energy": "O 81%"}, {"frequency_cm-1": 190, "symmetry": "Au", "relative_intensity": 1, "raman_active": false, "kinetic_energy": "O 84%"}, {"frequency_cm-1": 191, "symmetry": "Ag", "relative_intensity": null, "raman_active": true, "kinetic_energy": "O 84%"}, {"frequency_cm-1": 195, "symmetry": "Au", "relative_intensity": 0, "raman_active": false, "kinetic_energy": "O 87%"}, {"frequency_cm-1": 208, "symmetry": "Ag", "relative_intensity": null, "raman_active": true, "kinetic_energy": "O 80%, B 19%"}, {"frequency_cm-1": 213, "symmetry": "Au", "relative_intensity": 0, "raman_active": false, "kinetic_energy": "O 86%"}, {"frequency_cm-1": 217, "symmetry": "Au", "relative_intensity": 0, "raman_active": false, "kinetic_energy": "O 85%"}, {"frequency_cm-1": 224, "symmetry": "Ag", "relative_intensity": null, "raman_active": true, "kinetic_energy": "O 83%, B 16%"}, {"frequency_cm-1": 232, "symmetry": "Au", "relative_intensity": 0, "raman_active": false, "kinetic_energy": "O 87%"}, {"frequency_cm-1": 233, "symmetry": "Ag", "relative_intensity": null, "raman_active": true, "kinetic_energy": "O 86%"}, {"frequency_cm-1": 248, "symmetry": "Ag", "relative_intensity": null, "raman_active": true, "kinetic_energy": "O 78%, B 21%"}, {"frequency_cm-1": 251, "symmetry": "Au", "relative_intensity": 0, "raman_active": false, "kinetic_energy": "O 91%"}, {"frequency_cm-1": 261, "symmetry": "Ag", "relative_intensity": null, "raman_active": true, "kinetic_energy": "O 82%, B 17%"}, {"frequency_cm-1": 270, "symmetry": "Au", "relative_intensity": 0, "raman_active": false, "kinetic_energy": "O 92%"}, {"frequency_cm-1": 285, "symmetry": "Au", "relative_intensity": 0, "raman_active": false, "kinetic_energy": "O 90%"}, {"frequency_cm-1": 288, "symmetry": "Ag", "relative_intensity": null, "raman_active": true, "kinetic_energy": "O 90%"}, {"frequency_cm-1": 294, "symmetry": "Au", "relative_intensity": 0, "raman_active": false, "kinetic_energy": "O 85%"}, {"frequency_cm-1": 304, "symmetry": "Ag", "relative_intensity": null, "raman_active": true, "kinetic_energy": "O 86%"}, {"frequency_cm-1": 316, "symmetry": "Au", "relative_intensity": 0, "raman_active": false, "kinetic_energy": "O 87%"}, {"frequency_cm-1": 327, "symmetry": "Ag", "relative_intensity": null, "raman_active": true, "kinetic_energy": "O 83%, B 17%"}, {"frequency_cm-1": 340, "symmetry": "Ag", "relative_intensity": null, "raman_active": true, "kinetic_energy": "O 85%"}, {"frequency_cm-1": 341, "symmetry": "Au", "relative_intensity": 0, "raman_active": false, "kinetic_energy": "O 88%"}, {"frequency_cm-1": 352, "symmetry": "Au", "relative_intensity": 0, "raman_active": false, "kinetic_energy": "O 87%"}, {"frequency_cm-1": 356, "symmetry": "Ag", "relative_intensity": null, "raman_active": true, "kinetic_energy": "O 88%"}, {"frequency_cm-1": 359, "symmetry": "Au", "relative_intensity": 0, "raman_active": false, "kinetic_energy": "O 84%, B 15%"}, {"frequency_cm-1": 371, "symmetry": "Ag", "relative_intensity": null, "raman_active": true, "kinetic_energy": "O 87%"}, {"frequency_cm-1": 377, "symmetry": "Au", "relative_intensity": 0, "raman_active": false, "kinetic_energy": "O 86%"}, {"frequency_cm-1": 377, "symmetry": "Ag", "relative_intensity": null, "raman_active": true, "kinetic_energy": "O 89%"}, {"frequency_cm-1": 382, "symmetry": "Au", "relative_intensity": 0, "raman_active": false, "kinetic_energy": "O 76%, B 24%"}, {"frequency_cm-1": 384, "symmetry": "Ag", "relative_intensity": null, "raman_active": true, "kinetic_energy": "O 88%"}, {"frequency_cm-1": 389, "symmetry": "Au", "relative_intensity": 0, "raman_active": false, "kinetic_energy": "O 85%, B 15%"}, {"frequency_cm-1": 395, "symmetry": "Ag", "relative_intensity": null, "raman_active": true, "kinetic_energy": "O 87%"}, {"frequency_cm-1": 415, "symmetry": "Au", "relative_intensity": 0, "raman_active": false, "kinetic_energy": "O 83%, B 17%"}, {"frequency_cm-1": 432, "symmetry": "Ag", "relative_intensity": null, "raman_active": true, "kinetic_energy": "O 85%"}, {"frequency_cm-1": 453, "symmetry": "Au", "relative_intensity": 1, "raman_active": false, "kinetic_energy": "O 80%, B 20%"}, {"frequency_cm-1": 456, "symmetry": "Ag", "relative_intensity": null, "raman_active": true, "kinetic_energy": "O 84%, B 16%"}, {"frequency_cm-1": 461, "symmetry": "Ag", "relative_intensity": null, "raman_active": true, "kinetic_energy": "O 83%, B 17%"}, {"frequency_cm-1": 469, "symmetry": "Au", "relative_intensity": 0, "raman_active": false, "kinetic_energy": "O 80%, B 20%"}, {"frequency_cm-1": 471, "symmetry": "Ag", "relative_intensity": null, "raman_active": true, "kinetic_energy": "O 84%, B 16%"}, {"frequency_cm-1": 480, "symmetry": "Au", "relative_intensity": 0, "raman_active": false, "kinetic_energy": "O 83%, B 17%"}, {"frequency_cm-1": 486, "symmetry": "Ag", "relative_intensity": null, "raman_active": true, "kinetic_energy": "O 83%, B 17%"}, {"frequency_cm-1": 491, "symmetry": "Au", "relative_intensity": 0, "raman_active": false, "kinetic_energy": "O 87%"}, {"frequency_cm-1": 501, "symmetry": "Au", "relative_intensity": 0, "raman_active": false, "kinetic_energy": "O 83%, B 17%"}, {"frequency_cm-1": 506, "symmetry": "Ag", "relative_intensity": null, "raman_active": true, "kinetic_energy": "O 85%"}, {"frequency_cm-1": 523, "symmetry": "Au", "relative_intensity": 3, "raman_active": false, "kinetic_energy": "O 82%, B 18%"}, {"frequency_cm-1": 527, "symmetry": "Ag", "relative_intensity": null, "raman_active": true, "kinetic_energy": "O 72%, B 28%"}, {"frequency_cm-1": 536, "symmetry": "Ag", "relative_intensity": null, "raman_active": true, "kinetic_energy": "O 82%, B 18%"}, {"frequency_cm-1": 542, "symmetry": "Au", "relative_intensity": 0, "raman_active": false, "kinetic_energy": "O 74%, B 26%"}, {"frequency_cm-1": 563, "symmetry": "Ag", "relative_intensity": null, "raman_active": true, "kinetic_energy": "O 73%, B 27%"}, {"frequency_cm-1": 565, "symmetry": "Au", "relative_intensity": 0, "raman_active": false, "kinetic_energy": "O 71%, B 29%"}, {"frequency_cm-1": 580, "symmetry": "Ag", "relative_intensity": null, "raman_active": true, "kinetic_energy": "O 73%, B 27%"}, {"frequency_cm-1": 586, "symmetry": "Au", "relative_intensity": 0, "raman_active": false, "kinetic_energy": "O 62%, B 38%"}, {"frequency_cm-1": 593, "symmetry": "Ag", "relative_intensity": null, "raman_active": true, "kinetic_energy": "O 64%, B 36%"}, {"frequency_cm-1": 602, "symmetry": "Ag", "relative_intensity": null, "raman_active": true, "kinetic_energy": "O 72%, B 28%"}, {"frequency_cm-1": 605, "symmetry": "Au", "relative_intensity": 6, "raman_active": false, "kinetic_energy": "O 54%, B 46%"}, {"frequency_cm-1": 616, "symmetry": "Au", "relative_intensity": 5, "raman_active": false, "kinetic_energy": "O 66%, B 34%"}, {"frequency_cm-1": 627, "symmetry": "Au", "relative_intensity": 3, "raman_active": false, "kinetic_energy": "O 71%, B 29%"}, {"frequency_cm-1": 629, "symmetry": "Ag", "relative_intensity": null, "raman_active": true, "kinetic_energy": "O 67%, B 33%"}, {"frequency_cm-1": 635, "symmetry": "Ag", "relative_intensity": null, "raman_active": true, "kinetic_energy": "O 65%, B 35%"}, {"frequency_cm-1": 638, "symmetry": "Au", "relative_intensity": 1, "raman_active": false, "kinetic_energy": "O 57%, B 43%"}, {"frequency_cm-1": 639, "symmetry": "Ag", "relative_intensity": null, "raman_active": true, "kinetic_energy": "B 54%, O 46%"}, {"frequency_cm-1": 643, "symmetry": "Ag", "relative_intensity": null, "raman_active": true, "kinetic_energy": "O 60%, B 40%"}, {"frequency_cm-1": 644, "symmetry": "Au", "relative_intensity": 7, "raman_active": false, "kinetic_energy": "O 60%, B 40%"}, {"frequency_cm-1": 649, "symmetry": "Au", "relative_intensity": 0, "raman_active": false, "kinetic_energy": "O 54%, B 46%"}, {"frequency_cm-1": 662, "symmetry": "Au", "relative_intensity": 11, "raman_active": false, "kinetic_energy": "O 59%, B 41%"}, {"frequency_cm-1": 668, "symmetry": "Ag", "relative_intensity": null, "raman_active": true, "kinetic_energy": "B 53%, O 47%"}, {"frequency_cm-1": 673, "symmetry": "Au", "relative_intensity": 6, "raman_active": false, "kinetic_energy": "B 58%, O 42%"}, {"frequency_cm-1": 679, "symmetry": "Ag", "relative_intensity": null, "raman_active": true, "kinetic_energy": "B 74%, O 26%"}, {"frequency_cm-1": 680, "symmetry": "Au", "relative_intensity": 9, "raman_active": false, "kinetic_energy": "O 58%, B 42%"}, {"frequency_cm-1": 694, "symmetry": "Au", "relative_intensity": 7, "raman_active": false, "kinetic_energy": "B 52%, O 48%"}, {"frequency_cm-1": 697, "symmetry": "Ag", "relative_intensity": null, "raman_active": true, "kinetic_energy": "O 51%, B 49%"}, {"frequency_cm-1": 705, "symmetry": "Ag", "relative_intensity": null, "raman_active": true, "kinetic_energy": "B 61%, O 39%"}, {"frequency_cm-1": 713, "symmetry": "Au", "relative_intensity": 0, "raman_active": false, "kinetic_energy": "B 62%, O 38%"}, {"frequency_cm-1": 713, "symmetry": "Ag", "relative_intensity": null, "raman_active": true, "kinetic_energy": "O 51%, B 49%"}, {"frequency_cm-1": 724, "symmetry": "Ag", "relative_intensity": null, "raman_active": true, "kinetic_energy": "B 54%, O 46%"}, {"frequency_cm-1": 729, "symmetry": "Au", "relative_intensity": 6, "raman_active": false, "kinetic_energy": "O 63%, B 37%"}, {"frequency_cm-1": 738, "symmetry": "Au", "relative_intensity": 6, "raman_active": false, "kinetic_energy": "O 58%, B 42%"}, {"frequency_cm-1": 739, "symmetry": "Ag", "relative_intensity": null, "raman_active": true, "kinetic_energy": "O 76%, B 24%"}, {"frequency_cm-1": 744, "symmetry": "Au", "relative_intensity": 4, "raman_active": false, "kinetic_energy": "O 67%, B 33%"}, {"frequency_cm-1": 747, "symmetry": "Au", "relative_intensity": 5, "raman_active": false, "kinetic_energy": "O 80%, B 20%"}, {"frequency_cm-1": 748, "symmetry": "Ag", "relative_intensity": null, "raman_active": true, "kinetic_energy": "O 79%, B 21%"}, {"frequency_cm-1": 756, "symmetry": "Au", "relative_intensity": 4, "raman_active": false, "kinetic_energy": "O 61%, B 39%"}, {"frequency_cm-1": 801, "symmetry": "Ag", "relative_intensity": null, "raman_active": true, "kinetic_energy": "O 69%, B 31%"}, {"frequency_cm-1": 809, "symmetry": "Ag", "relative_intensity": null, "raman_active": true, "kinetic_energy": "O 68%, B 32%"}, {"frequency_cm-1": 824, "symmetry": "Ag", "relative_intensity": null, "raman_active": true, "kinetic_energy": "O 70%, B 30%"}, {"frequency_cm-1": 828, "symmetry": "Ag", "relative_intensity": null, "raman_active": true, "kinetic_energy": "O 66%, B 34%"}, {"frequency_cm-1": 837, "symmetry": "Au", "relative_intensity": 3, "raman_active": false, "kinetic_energy": "O 65%, B 35%"}, {"frequency_cm-1": 854, "symmetry": "Au", "relative_intensity": 4, "raman_active": false, "kinetic_energy": "O 64%, B 36%", "motion": "stretches B–O"}, {"frequency_cm-1": 862, "symmetry": "Ag", "relative_intensity": null, "raman_active": true, "kinetic_energy": "B 65%, O 35%", "motion": "stretches B–O"}, {"frequency_cm-1": 865, "symmetry": "Au", "relative_intensity": 25, "raman_active": false, "kinetic_energy": "B 61%, O 39%", "motion": "stretches B–O"}, {"frequency_cm-1": 883, "symmetry": "Au", "relative_intensity": 18, "raman_active": false, "kinetic_energy": "O 51%, B 49%", "motion": "stretches B–O"}, {"frequency_cm-1": 897, "symmetry": "Ag", "relative_intensity": null, "raman_active": true, "kinetic_energy": "B 66%, O 34%", "motion": "stretches B–O"}, {"frequency_cm-1": 909, "symmetry": "Au", "relative_intensity": 67, "raman_active": false, "kinetic_energy": "B 67%, O 33%", "motion": "stretches B–O"}, {"frequency_cm-1": 913, "symmetry": "Au", "relative_intensity": 16, "raman_active": false, "kinetic_energy": "B 61%, O 39%", "motion": "stretches B–O"}, {"frequency_cm-1": 913, "symmetry": "Ag", "relative_intensity": null, "raman_active": true, "kinetic_energy": "O 52%, B 48%", "motion": "stretches B–O"}, {"frequency_cm-1": 916, "symmetry": "Ag", "relative_intensity": null, "raman_active": true, "kinetic_energy": "B 61%, O 39%", "motion": "stretches B–O"}, {"frequency_cm-1": 926, "symmetry": "Ag", "relative_intensity": null, "raman_active": true, "kinetic_energy": "B 56%, O 44%", "motion": "stretches B–O"}, {"frequency_cm-1": 930, "symmetry": "Au", "relative_intensity": 52, "raman_active": false, "kinetic_energy": "B 59%, O 41%", "motion": "stretches B–O"}, {"frequency_cm-1": 931, "symmetry": "Ag", "relative_intensity": null, "raman_active": true, "kinetic_energy": "B 54%, O 46%", "motion": "stretches B–O"}, {"frequency_cm-1": 934, "symmetry": "Ag", "relative_intensity": null, "raman_active": true, "kinetic_energy": "B 53%, O 47%", "motion": "stretches B–O"}, {"frequency_cm-1": 934, "symmetry": "Au", "relative_intensity": 22, "raman_active": false, "kinetic_energy": "B 55%, O 45%", "motion": "stretches B–O"}, {"frequency_cm-1": 945, "symmetry": "Au", "relative_intensity": 41, "raman_active": false, "kinetic_energy": "B 61%, O 39%", "motion": "stretches B–O"}, {"frequency_cm-1": 949, "symmetry": "Ag", "relative_intensity": null, "raman_active": true, "kinetic_energy": "B 56%, O 44%", "motion": "stretches B–O"}, {"frequency_cm-1": 978, "symmetry": "Au", "relative_intensity": 19, "raman_active": false, "kinetic_energy": "O 53%, B 47%", "motion": "stretches B–O"}, {"frequency_cm-1": 996, "symmetry": "Ag", "relative_intensity": null, "raman_active": true, "kinetic_energy": "O 52%, B 48%", "motion": "stretches B–O"}, {"frequency_cm-1": 1008, "symmetry": "Au", "relative_intensity": 39, "raman_active": false, "kinetic_energy": "O 52%, B 48%", "motion": "stretches B–O"}, {"frequency_cm-1": 1019, "symmetry": "Au", "relative_intensity": 13, "raman_active": false, "kinetic_energy": "B 54%, O 46%", "motion": "stretches B–O"}, {"frequency_cm-1": 1020, "symmetry": "Ag", "relative_intensity": null, "raman_active": true, "kinetic_energy": "B 64%, O 36%", "motion": "stretches B–O"}, {"frequency_cm-1": 1047, "symmetry": "Au", "relative_intensity": 85, "raman_active": false, "kinetic_energy": "B 71%, O 29%", "motion": "stretches B–O"}, {"frequency_cm-1": 1057, "symmetry": "Au", "relative_intensity": 5, "raman_active": false, "kinetic_energy": "B 66%, O 34%", "motion": "stretches B–O"}, {"frequency_cm-1": 1062, "symmetry": "Ag", "relative_intensity": null, "raman_active": true, "kinetic_energy": "B 53%, O 47%", "motion": "stretches B–O"}, {"frequency_cm-1": 1081, "symmetry": "Ag", "relative_intensity": null, "raman_active": true, "kinetic_energy": "B 55%, O 45%", "motion": "stretches B–O"}, {"frequency_cm-1": 1093, "symmetry": "Au", "relative_intensity": 60, "raman_active": false, "kinetic_energy": "O 76%, B 24%", "motion": "stretches B–O"}, {"frequency_cm-1": 1096, "symmetry": "Ag", "relative_intensity": null, "raman_active": true, "kinetic_energy": "B 57%, O 43%", "motion": "stretches B–O"}, {"frequency_cm-1": 1104, "symmetry": "Au", "relative_intensity": 1, "raman_active": false, "kinetic_energy": "B 52%, O 48%", "motion": "stretches B–O"}, {"frequency_cm-1": 1108, "symmetry": "Ag", "relative_intensity": null, "raman_active": true, "kinetic_energy": "O 55%, B 45%", "motion": "stretches B–O"}, {"frequency_cm-1": 1110, "symmetry": "Au", "relative_intensity": 2, "raman_active": false, "kinetic_energy": "O 59%, B 41%", "motion": "stretches B–O"}, {"frequency_cm-1": 1117, "symmetry": "Ag", "relative_intensity": null, "raman_active": true, "kinetic_energy": "O 51%, B 49%", "motion": "stretches B–O"}, {"frequency_cm-1": 1139, "symmetry": "Au", "relative_intensity": 17, "raman_active": false, "kinetic_energy": "O 61%, B 39%", "motion": "stretches B–O"}, {"frequency_cm-1": 1156, "symmetry": "Ag", "relative_intensity": null, "raman_active": true, "kinetic_energy": "O 67%, B 33%", "motion": "stretches B–O"}, {"frequency_cm-1": 1276, "symmetry": "Au", "relative_intensity": 31, "raman_active": false, "kinetic_energy": "B 61%, O 39%", "motion": "stretches B–O"}, {"frequency_cm-1": 1288, "symmetry": "Ag", "relative_intensity": null, "raman_active": true, "kinetic_energy": "B 61%, O 39%", "motion": "stretches B–O"}, {"frequency_cm-1": 1314, "symmetry": "Ag", "relative_intensity": null, "raman_active": true, "kinetic_energy": "B 71%, O 29%", "motion": "stretches B–O"}, {"frequency_cm-1": 1315, "symmetry": "Au", "relative_intensity": 91, "raman_active": false, "kinetic_energy": "B 65%, O 35%", "motion": "stretches B–O"}, {"frequency_cm-1": 1317, "symmetry": "Au", "relative_intensity": 15, "raman_active": false, "kinetic_energy": "B 68%, O 32%", "motion": "stretches B–O"}, {"frequency_cm-1": 1328, "symmetry": "Ag", "relative_intensity": null, "raman_active": true, "kinetic_energy": "B 68%, O 32%", "motion": "stretches B–O"}, {"frequency_cm-1": 1330, "symmetry": "Ag", "relative_intensity": null, "raman_active": true, "kinetic_energy": "B 72%, O 28%", "motion": "stretches B–O"}, {"frequency_cm-1": 1337, "symmetry": "Au", "relative_intensity": 1, "raman_active": false, "kinetic_energy": "B 68%, O 32%", "motion": "stretches B–O"}, {"frequency_cm-1": 1343, "symmetry": "Ag", "relative_intensity": null, "raman_active": true, "kinetic_energy": "B 68%, O 32%", "motion": "stretches B–O"}, {"frequency_cm-1": 1348, "symmetry": "Au", "relative_intensity": 8, "raman_active": false, "kinetic_energy": "B 73%, O 27%", "motion": "stretches B–O"}, {"frequency_cm-1": 1352, "symmetry": "Ag", "relative_intensity": null, "raman_active": true, "kinetic_energy": "B 74%, O 26%", "motion": "stretches B–O"}, {"frequency_cm-1": 1353, "symmetry": "Au", "relative_intensity": 46, "raman_active": false, "kinetic_energy": "B 70%, O 29%", "motion": "stretches B–O"}, {"frequency_cm-1": 1357, "symmetry": "Ag", "relative_intensity": null, "raman_active": true, "kinetic_energy": "B 72%, O 28%", "motion": "stretches B–O"}, {"frequency_cm-1": 1361, "symmetry": "Ag", "relative_intensity": null, "raman_active": true, "kinetic_energy": "B 72%, O 28%", "motion": "stretches B–O"}, {"frequency_cm-1": 1375, "symmetry": "Au", "relative_intensity": 100, "raman_active": false, "kinetic_energy": "B 76%, O 24%", "motion": "stretches B–O"}, {"frequency_cm-1": 1384, "symmetry": "Ag", "relative_intensity": null, "raman_active": true, "kinetic_energy": "B 68%, O 32%", "motion": "stretches B–O"}, {"frequency_cm-1": 1395, "symmetry": "Au", "relative_intensity": 19, "raman_active": false, "kinetic_energy": "B 72%, O 28%", "motion": "stretches B–O"}, {"frequency_cm-1": 1405, "symmetry": "Ag", "relative_intensity": null, "raman_active": true, "kinetic_energy": "B 62%, O 38%", "motion": "stretches B–O"}, {"frequency_cm-1": 1409, "symmetry": "Au", "relative_intensity": 6, "raman_active": false, "kinetic_energy": "B 68%, O 32%", "motion": "stretches B–O"}, {"frequency_cm-1": 1414, "symmetry": "Au", "relative_intensity": 26, "raman_active": false, "kinetic_energy": "B 67%, O 33%", "motion": "stretches B–O"}, {"frequency_cm-1": 1430, "symmetry": "Au", "relative_intensity": 3, "raman_active": false, "kinetic_energy": "B 66%, O 34%", "motion": "stretches B–O"}, {"frequency_cm-1": 1446, "symmetry": "Au", "relative_intensity": 2, "raman_active": false, "kinetic_energy": "B 65%, O 35%", "motion": "stretches B–O"}, {"frequency_cm-1": 1447, "symmetry": "Ag", "relative_intensity": null, "raman_active": true, "kinetic_energy": "B 66%, O 34%", "motion": "stretches B–O"}, {"frequency_cm-1": 1464, "symmetry": "Ag", "relative_intensity": null, "raman_active": true, "kinetic_energy": "B 67%, O 33%", "motion": "stretches B–O"}]}, "ground_state": {"method": "r²SCAN", "program": "dft", "energy_above_hull_meV_per_atom": 0, "magnetic_order": "none"}, "notes_on_the_results": {"notes": ["The second strongest line, at 1315 cm⁻¹, is 91% as strong as the strongest, so a small error could make them change places.", "The Born charges, as means over directions and each element's atoms, are 2.70 for Ba, 2.36 for B and −1.71 for O. A line's dipole needn't follow from the mean Born charges, since their principal values run from 0.80 to 3.10 for B and from −2.98 to −0.77 for O."]}, "run_times": {"this_property": ["r²SCAN DFPT Γ-point phonons, permittivity and Born charges with their ground state (58 atoms, 18 k-points, further k-points of its own for the field's response): 3.4 min on 16 vCPUs (AMD EPYC)."]}}